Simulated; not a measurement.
{"formula": "Sr2Zn5Si", "space_group": "Cmcm", "property": "electric field gradients and quadrupole couplings", "method": {"name": "r²SCAN", "program": "dft", "known_error": "In our tests on 74 crystals, none a known magnet or with a U, 83 quadrupole couplings lay typically 10% from the measured ones, but small ones can be far off, and in four salts with nearly degenerate d orbitals Fe's Mössbauer splittings were mostly 1.6 to 3 times too large."}, "notes": ["The gradients are for atoms at rest. Vzz is the tensor's principal value of largest size. A coupling is the size of eQVzz/h, for the isotope's tabulated quadrupole moment Q (Stone, IAEA, INDC(NDS)-0833, 2021). A site's number counts its element's sites in the structure's order.", "The gradients are those of the magnetic state, whose order, uneven filling of the orbitals or slight distortion can give a site a gradient or an asymmetry that the structure's symmetry forbids. Where it makes a site's atoms differ, the largest is given. An NQR line leaves out the hyperfine field of that order, which would split it."], "caution": "Some of these results are doubtful; see the notes after them.", "values": {"sites": {"Sr1": {"Vzz_1e21_V_per_m2": -3.06, "asymmetry": 0.79, "isotope": "87Sr", "quadrupole_coupling_size_MHz": 22.6, "highest_NQR_line_MHz": 3.56}, "Sr2": {"Vzz_1e21_V_per_m2": -2.28, "asymmetry": 0.23, "isotope": "87Sr", "quadrupole_coupling_size_MHz": 16.8, "highest_NQR_line_MHz": 2.79}, "Zn1": {"Vzz_1e21_V_per_m2": 3.8, "asymmetry": 0.46, "Vzz_axis": "along a", "isotope": "67Zn", "quadrupole_coupling_size_MHz": 11.2, "highest_NQR_line_MHz": 3.23}, "Zn2": {"Vzz_1e21_V_per_m2": 2.71, "asymmetry": 0.2, "Vzz_axis": "towards a neighbouring Zn", "isotope": "67Zn", "quadrupole_coupling_size_MHz": 8.0, "highest_NQR_line_MHz": 2.38}, "Zn3": {"Vzz_1e21_V_per_m2": 3.95, "asymmetry": 0.59, "Vzz_axis": "at 79° to its shortest bond (to Si)", "isotope": "67Zn", "quadrupole_coupling_size_MHz": 11.6, "highest_NQR_line_MHz": 3.29}, "Si": {"Vzz_1e21_V_per_m2": -1.71, "asymmetry": 0.01}}}, "structure": {"cell": {"a": 4.593, "b": 16.314, "c": 8.945}, "sites": [["Sr", "4a", 0, 0, 0], ["Sr", "4c", 0, 0.2047, 0.25], ["Zn", "4c", 0, 0.4088, 0.25], ["Zn", "8f", 0, 0.1848, 0.6086], ["Zn", "8f", 0, 0.3505, 0.5184], ["Si", "4c", 0, 0.5622, 0.25]], "relaxed_in": "r²SCAN", "starting_structure": "a calculated one from the Alexandria database"}, "ground_state": {"method": "r²SCAN", "program": "dft", "energy_above_hull_meV_per_atom": 72, "magnetic_order": "ferromagnetic", "kind_of_order_is_decided_in_this_method": false}, "notes_on_the_results": {"notes": ["At Sr1, Sr2 and Si, a coarser mesh of k-points may change the gradient by up to a quarter, or by 0.04 × 10²¹ V/m² where it is small.", "The remaining notes are on the crystal's structure and ground state.", "The magnetic order is undecided, since no order with opposed spins was tried. DFT often gives a metal weak moments that the real one lacks, so this one's may not be real."]}, "run_times": {"this_property": ["r²SCAN single point with electric field gradients, 2 runs (16 atoms, spin-polarised): 81 s (600 k-points) and 96 s (270 k-points) on 16 vCPUs."]}}